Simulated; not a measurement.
{"formula": "Sr2NbO4", "space_group": "I4/mmm", "property": "magnetic ordering temperature, exchange couplings and magnons", "method": {"name": "r²SCAN linear response, with a classical Monte Carlo", "program": "The DFT code and UppASD 6.0.2"}, "notes": ["These values belong to the calculated collinear order, which may well not be the real one, and another order would have others.", "The spins are turned slightly, with all the electrons free to relax, and the energy is mapped on E = −Σ J e·e over pairs of unit vectors, so a positive J favours parallel spins.", "The Curie–Weiss temperature is much rougher than an ordering temperature, and can have the wrong sign where couplings compete.", "A coupling's neighbours are the number of such pairs that an atom of its first site has, on average.", "The remaining notes are on the crystal's structure and ground state.", "Without a U, r²SCAN can turn an insulating oxide or halide with moments into a metal.", "r²SCAN can give a metal moments that are too large, or that the real one lacks, and can choose the wrong order."], "caution": "Some of these results are doubtful; see the notes after them.", "structure": {"cell": {"a": 4.006, "c": 12.738}, "sites": [["Sr", "4e", 0, 0, 0.3532], ["Nb", "2a", 0, 0, 0], ["O", "4c", 0, 0.5, 0], ["O", "4e", 0, 0, 0.1635]], "relaxed_in": "r²SCAN", "starting_structure": "a calculated one from the Alexandria database"}, "values": {"neel_temperature_K": 155, "mean_field_temperature_K": 254, "curie_weiss_temperature_K": 206, "model_keeps_the_order": true, "magnon_bandwidth_meV": 555, "fastest_magnon_speed_km_per_s": 28, "slowest_magnon_speed_km_per_s": 19, "mean_spins_with_what_they_induce_μB": {"Nb": 0.66}, "chief_couplings": [{"pair": "Nb–Nb", "distance_Å": 4.01, "neighbours": 4, "spins": "parallel", "J_meV": 19.7}, {"pair": "Nb–Nb", "distance_Å": 5.67, "neighbours": 4, "spins": "parallel", "J_meV": -8.1}, {"pair": "Nb–Nb", "distance_Å": 6.97, "neighbours": 8, "spins": "opposed", "J_meV": -0.5}, {"pair": "Nb–Nb", "distance_Å": 8.96, "neighbours": 8, "spins": "parallel", "J_meV": 1.6}]}, "ground_state": {"method": "r²SCAN", "program": "dft", "energy_above_hull_meV_per_atom": 28, "magnetic_order": "antiferromagnetic"}, "notes_on_the_results": {"notes": ["An oxide or a halide without a gap is often a false metal, whose couplings can be far from the real crystal's.", "In this calculation it is a metal.", "All of one atom's couplings add up to: Nb +65.7 meV. In such a sum each counts as positive where it favours this order. The model fades them out between 12 and 24 Å, and each sum is of the faded ones, though the chief couplings are given whole. In the model, parallel spins lie 6.1 meV per spin above this order, with the structure held.", "In the model this order is stable against every small turn, so no spiral, canting or other order lies lower.", "Moments this small change their size as they turn, which the model leaves out, so the temperatures may be wrong by a factor of two or more. Couplings that oppose this order cancel 41% of those that favour it. The Monte Carlo's figure is sensitive to errors in that share.", "The magnons are from linear spin-wave theory without anisotropy. The higher magnons would be broadened by the electrons' spin flips. The model holds these small moments at a fixed size, so its magnons may be far off.", "The response is on a k-mesh of 432 points, with a smearing of 0.1 eV.", "A metal's distant couplings converge slowly. In our test on 142 metals of up to 16 atoms, by the force theorem, a k-mesh 1.5 times as fine, with the couplings faded out by 36 Å, changed the mean-field temperature by a median 1%. It changed those stiffnesses and magnon speeds that we would give as values by a median 3%, and one in ten by over 14%, and it reversed the order's stability against small turns in 9 of the metals."]}, "run_times": {"this_property": ["r²SCAN single point (14 atoms, 100 k-points, spin-polarised, light settings): 9 s on 4 vCPUs (AMD EPYC).", "r²SCAN single point with exchange couplings (14 atoms, 432 k-points, spin-polarised): 3.9 min on 8 vCPUs (Intel Xeon).", "UppASD, classical Heisenberg Monte Carlo temperature scan with the model's ground state and spin waves (2 spins and 582 couplings per cell, supercells of some thousands of spins): 5.1 min on 2 vCPUs (AMD EPYC).", "Together these used 42 vCPU-minutes."]}}